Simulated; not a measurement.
{"formula": "RbPuSe4", "space_group": "P4/nbm", "property": "magnetic ground state among collinear orders", "method": {"name": "r²SCAN+rVV10", "program": "dft", "known_error": "On compounds of Ce, Yb and the actinides in our tests, it told rightly whether a magnet has a net moment or is an antiferromagnet in 29 of 41, and gave moments to 30 of 43 that have no magnetic order."}, "notes": ["The moments are spins alone, and a site's is that within a sphere whose radius is about 0.4 of its atom's shortest bond.", "The values with spin–orbit coupling rest on a further run, with no atom moved and the spins started along c. All the others leave it out. A small change in an actinide's spin doesn't show that the coupling matters little.", "A partly filled 5f shell has several states in r²SCAN, and a calculation can end in one that is up to 0.1 eV per atom above the lowest, with another gap and another ranking of the magnetic orders.", "The moments on plutonium are the spins alone, without the orbital moment, which opposes the spin and is usually as large or larger. The real moments on plutonium, and their order, may be quite different, or they may vanish. With five 5f electrons plutonium's real moment is about 1 μB at most, and with six it is zero, so a larger spin here doesn't mean a larger real moment.", "r²SCAN puts the filled 5f levels of plutonium too high and the empty ones too low, so the real gap may be much wider than r²SCAN's.", "The ground state's band edges weren't searched for again with spin–orbit coupling, so its gap with that may be too wide. The ground state's two gaps alone don't show whether spin–orbit coupling has inverted the bands.", "With spin–orbit coupling a gap in r²SCAN+rVV10 is usually too narrow, unless the bands are inverted, so it needn't be nearer the real one than the gap without."], "caution": "Some of these results are doubtful; see the notes after them.", "structure": {"origin_choice": 2, "cell": {"a": 6.322, "c": 8.553}, "sites": [["Rb", "2a", 0.25, 0.25, 0], ["Pu", "2b", 0.25, 0.25, 0.5], ["Se", "8m", 0.1158, 0.8842, 0.296]], "relaxed_in": "r²SCAN+rVV10", "starting_structure": "a calculated one from the Alexandria database"}, "values": {"magnetic_order": "antiferromagnetic", "kind_of_order_is_decided_in_this_method": true, "net_moment_μB_per_formula_unit": 0.0, "site_moments_μB": {"Pu": [4.82, -4.82], "Se": [0.04, -0.04, 0.0]}, "with_spin_orbit": {"sizes_of_spin_moments_μB": {"Pu": 4.64}}, "without_it_on_the_same_k_points": {"sizes_of_spin_moments_μB": {"Pu": 4.82}}}, "ground_state": {"method": "r²SCAN+rVV10", "program": "dft", "energy_above_hull_meV_per_atom": 11}, "notes_on_the_results": {"notes": ["By their coarse meshes of k-points, the list's energies can be several meV off.", "Spins are opposed in half of the Pu–Pu pairs at 4.47 Å and in half at 6.32 Å. The spins form (100) layers 3.2 Å apart, two up and two down.", "This is the lowest state found from nine collinear starts. The list's distances and energies, per Pu, are from rougher runs with fewer k-points, on the structure to which parallel spins first relaxed. With the two compared states relaxed and with the full k-points, this state lies 1.2 meV per Pu below parallel spins. The list leaves out further states, from +72 up. In the list, the states at +51 and +201 are metals.", "Parallel spins gain 19.0 meV per Pu by a distortion that changes the crystal's symmetry, to which an opposed order led, and the comparison allows for that. Much of that gain may come from another filling of the f orbitals, and not from the atoms' moves.", "In its magnetic order, a distortion shifts atoms by up to 0.02 Å, which is averaged out in the structure that is given."]}}